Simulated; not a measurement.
{"material": "amorphous SiO₂/largely crystalline HfO₂ with an oxide layer of 75% Be and 25% Y", "family": "dipole layers between amorphous silica and largely crystalline hafnia", "design": {"dopant": "Be", "codopant": "Y", "share": 25}, "added_cations_1e14_per_cm2": {"Be": 5.44, "Y": 1.81}, "method": "Learned potentials made this structure. NEP89 quenched the two films, and PET-MAD relaxed them, and then, with every mass set to 25 u, melted the middle of the stack at 5000 K, held it at 3200 K for 4.5 ps, cooled it to 1400 K in 9 ps and then to 100 K, and relaxed it. r²SCAN at 500 eV (PAW, Γ point, dipole correction) then relaxed it for up to 12 steps, towards 0.12 eV/Å. Atoms tagged 0 stayed where the potentials put them, and those tagged 2 moved as one body. The undoped stacks' and crystalline oxides' values were calculated beforehand in the DFT code, with the same PAW files. A threshold shift is the vacuum step of a blank, which is the same stack with a layer of HfO₂, less this stack's.", "check_against_measurements": "This method missed its check: for six elements, differences between mean shifts were 0.32 V off, where 0.25 was allowed and predicting no change gives 0.44. That supports a large change's direction, and not its size. The other quantities are unchecked. No measured shift was compared for Be. Measured with Y alone, in other stacks: −0.14 V for 0.1 nm of its oxide, and −0.22 V for 0.7 nm (Zheng et al., IEEE Transactions on Electron Devices, 2022).", "limits": "There is no silicon channel, gate metal or fixed charge, and the layer was put at the interface by hand. The potentials have no explicit long-range electrostatics. PET-MAD's energies favour large dipoles more than r²SCAN's do, so it probably exaggerates differences between layers. The slab's free faces can set its gap. The melt's height is fixed by an assumed volume for each oxide, which the added thickness mostly repeats.", "note": "This is one small glass. Its step scatters from glass to glass by 0.6 to 1.2 V, depending on the layer, so only the mean of many is a prediction. A state's shares are as the DFT code divides it among the atoms, and another division would give other shares.", "zero_of_the_shifts": "The blank only adds HfO₂ to HfO₂, which should shift nothing, yet its vacuum step lies 0.26 ± 0.05 V from that of the stack with no layer, for an unknown cause. So the zero of these shifts is unsure by about that much, and those from the blank were mostly more negative than the measured ones. This layer's mean shift is negative from the blank and positive from the stack with no layer, so the calculation doesn't show which way it moves a threshold.", "threshold_shift_of_all_cells_V": {"mean": -0.084, "standard_error": 0.073, "cells": 128, "mean_from_the_stack_with_no_layer": 0.18}, "r2SCAN": {"vacuum_step_hafnia_less_silica_eV": -2.235, "slab_gap_eV": 3.901, "highest_filled_state_shares": {"O": 0.94, "Si": 0.03, "Hf": 0.01, "Y": 0.0, "Be": 0.02}, "lowest_empty_state_shares": {"O": 0.4, "Si": 0.0, "Hf": 0.59, "Y": 0.0, "Be": 0.0}, "threshold_shift_V": 0.232, "largest_force_left_eV_per_angstrom": 0.115, "dopants": {"Be": {"effective_coordination_number": 3.07, "oxygen_bond_angstrom": 1.561, "share_of_its_oxygens_on_Si": 0.5, "share_of_its_oxygens_on_Hf": 0.62}, "Y": {"effective_coordination_number": 5.26, "oxygen_bond_angstrom": 2.282, "share_of_its_oxygens_on_Si": 0.36, "share_of_its_oxygens_on_Hf": 0.73}}, "Si_O_Si_bridges": 39, "oxygens_on_one_Si": 18, "O_O_bonds": 0}, "structure_from_the_learned_potentials": {"cell_angstrom": [10.5, 10.5, 29.0], "elements": "O O Si O Si Si Si O O O O Si O O O O O O O Si O Si O Si O Si Si O O Si O Si O O O O O Si O O Si O Si Si O O Si O O O O Si Si O O O Si O Si O O O O O O O O Si O Si Si O Hf O O Hf O Hf O O Hf O Hf O O O O O Hf Hf O O Hf O O O O Hf O O Hf O O O O O O O Hf Hf O O O O Hf O Hf O Hf Hf O O Hf Hf Hf O O Hf O O Hf O Hf O O O O Hf O Hf O O O O Y O Be O Be Be O Be O Y O Be O O O O Be", "tags": "01110001101101101001010101101101101111000100010111111011000110001001110122111111122221211221121121211211112212212122222112221121222221112211212111111111111111111", "positions_angstrom": [[1.367, 3.552, 9.463], [1.562, 4.702, 12.054], [6.846, 4.912, 10.044], [4.946, 1.82, 16.515], [2.68, 0.043, 7.668], [1.785, 3.06, 7.966], [7.221, 2.867, 6.351], [3.003, 3.958, 17.624], [8.516, 6.37, 13.317], [1.906, 1.447, 7.899], [6.59, 8.821, 11.664], [6.139, 2.987, 16.411], [5.672, 4.278, 9.054], [10.364, 7.578, 11.835], [4.023, 4.747, 12.88], [3.459, 10.0, 9.014], [4.876, 10.046, 13.134], [0.466, 3.497, 7.041], [2.461, 7.602, 8.993], [9.979, 2.49, 13.016], [6.526, 1.433, 5.95], [0.183, 10.106, 13.904], [8.234, 2.994, 7.704], [7.476, 9.971, 10.976], [9.153, 5.465, 6.974], [7.24, 8.898, 16.168], [7.164, 2.491, 11.706], [6.089, 9.77, 7.184], [9.039, 9.838, 11.379], [5.074, 8.712, 12.291], [8.081, 5.749, 9.292], [10.488, 9.136, 11.287], [0.42, 2.435, 11.692], [5.876, 3.805, 6.564], [6.662, 0.805, 18.028], [5.72, 2.866, 12.333], [7.575, 3.549, 10.582], [1.625, 3.374, 11.077], [10.291, 7.312, 8.287], [7.688, 7.738, 7.762], [4.943, 3.433, 7.875], [8.506, 9.369, 19.882], [8.811, 6.591, 8.094], [9.366, 3.856, 6.821], [3.839, 0.305, 6.52], [3.921, 8.513, 11.136], [5.399, 0.698, 6.916], [3.144, 2.792, 11.307], [0.069, 6.761, 14.664], [8.382, 6.857, 19.624], [5.002, 7.384, 13.222], [2.462, 5.232, 13.319], [9.821, 7.31, 13.338], [5.242, 8.067, 8.974], [6.324, 5.498, 14.091], [8.383, 2.553, 12.769], [3.756, 8.474, 9.545], [8.5, 3.417, 5.432], [6.584, 8.789, 8.351], [7.003, 0.966, 11.264], [10.32, 3.58, 14.122], [1.533, 9.385, 7.371], [3.312, 3.668, 7.664], [7.314, 9.8, 9.4], [2.362, 4.618, 14.861], [0.505, 9.265, 9.764], [5.182, 1.82, 8.107], [7.727, 6.019, 14.694], [6.174, 5.718, 11.25], [4.162, 3.089, 12.561], [1.046, 8.33, 8.55], [0.894, 9.881, 12.454], [8.412, 9.65, 22.034], [4.914, 0.585, 23.561], [6.165, 9.969, 15.587], [1.422, 0.394, 17.673], [1.313, 9.407, 19.998], [3.199, 7.577, 15.134], [6.924, 8.763, 17.77], [1.834, 1.716, 16.302], [10.161, 2.794, 19.388], [10.16, 5.518, 21.752], [1.408, 4.399, 22.038], [3.162, 0.262, 21.749], [3.16, 5.509, 21.743], [3.658, 9.375, 15.339], [10.162, 0.267, 21.741], [8.671, 9.648, 16.3], [10.363, 8.175, 16.084], [6.662, 6.985, 23.134], [1.41, 0.584, 23.562], [4.624, 6.5, 16.1], [3.229, 2.951, 15.702], [1.408, 3.026, 23.512], [1.51, 6.953, 19.324], [1.793, 7.408, 16.567], [4.907, 3.027, 23.516], [8.341, 5.363, 18.156], [3.16, 2.983, 21.556], [4.616, 1.557, 19.416], [6.484, 2.49, 19.499], [8.409, 5.838, 23.568], [3.209, 10.006, 18.227], [1.541, 1.704, 19.18], [1.365, 4.166, 19.86], [10.06, 4.052, 17.726], [10.161, 8.24, 21.555], [6.661, 8.239, 21.551], [6.528, 7.768, 19.422], [10.162, 6.988, 23.14], [4.911, 5.836, 23.557], [4.981, 9.386, 19.908], [10.162, 2.991, 21.554], [8.422, 1.636, 19.681], [3.162, 6.982, 23.131], [3.161, 8.235, 21.547], [10.163, 1.734, 23.136], [6.663, 0.266, 21.744], [6.662, 1.732, 23.139], [3.178, 3.088, 19.438], [9.945, 1.403, 17.666], [8.412, 0.584, 23.562], [1.411, 9.649, 22.033], [3.162, 1.732, 23.14], [10.218, 7.982, 19.471], [4.963, 4.008, 19.93], [8.411, 8.279, 23.508], [3.019, 8.35, 19.471], [4.91, 8.277, 23.505], [8.413, 3.026, 23.51], [4.911, 4.394, 22.037], [6.662, 5.514, 21.746], [8.412, 4.401, 22.04], [10.087, 1.1, 13.963], [6.524, 6.17, 18.043], [10.49, 9.325, 17.924], [1.414, 8.278, 23.506], [4.913, 9.648, 22.033], [4.486, 7.111, 18.814], [8.5, 0.069, 18.297], [1.413, 5.837, 23.563], [8.488, 4.179, 19.831], [6.656, 2.987, 21.559], [7.505, 7.478, 15.469], [1.374, 5.474, 17.716], [5.15, 4.049, 15.738], [5.078, 6.406, 17.587], [6.816, 3.561, 17.798], [4.842, 9.935, 14.613], [6.157, 0.774, 16.507], [0.922, 9.767, 15.32], [5.59, 5.997, 12.643], [8.255, 5.014, 15.872], [9.405, 2.878, 15.871], [2.409, 6.819, 13.464], [5.272, 5.43, 15.192], [3.612, 2.328, 13.862], [9.55, 8.863, 13.961], [9.862, 6.77, 17.616], [7.302, 2.095, 15.745], [4.475, 0.088, 18.996]]}, "structure_after_r2SCAN": {"cell_angstrom": [10.5, 10.5, 29.0], "elements": "O O Si O Si Si Si O O O O Si O O O O O O O Si O Si O Si O Si Si O O Si O Si O O O O O Si O O Si O Si Si O O Si O O O O Si Si O O O Si O Si O O O O O O O O Si O Si Si O Hf O O Hf O Hf O O Hf O Hf O O O O O Hf Hf O O Hf O O O O Hf O O Hf O O O O O O O Hf Hf O O O O Hf O Hf O Hf Hf O O Hf Hf Hf O O Hf O O Hf O Hf O O O O Hf O Hf O O O O Y O Be O Be Be O Be O Y O Be O O O O Be", "tags": "01110001101101101001010101101101101111000100010111111011000110001001110122111111122221211221121121211211112212212122222112221121222221112211212111111111111111111", "positions_angstrom": [[1.367, 3.552, 9.463], [1.53, 4.608, 12.044], [6.843, 4.922, 10.026], [4.889, 1.676, 16.332], [2.68, 0.043, 7.668], [1.785, 3.06, 7.966], [7.221, 2.867, 6.351], [2.951, 3.763, 17.477], [8.506, 6.188, 13.156], [1.906, 1.447, 7.899], [6.557, 8.856, 11.681], [6.086, 2.833, 16.213], [5.672, 4.278, 9.054], [10.37, 7.464, 11.726], [4.01, 4.739, 12.801], [3.459, 10.0, 9.014], [4.769, 10.078, 13.076], [0.466, 3.497, 7.041], [2.461, 7.602, 8.993], [10.047, 2.381, 12.966], [6.526, 1.433, 5.95], [0.103, 9.965, 13.848], [8.234, 2.994, 7.704], [7.488, 9.961, 10.977], [9.153, 5.465, 6.974], [7.17, 8.728, 15.993], [7.226, 2.522, 11.708], [6.089, 9.77, 7.184], [9.036, 9.733, 11.388], [5.032, 8.735, 12.271], [8.081, 5.749, 9.292], [10.486, 9.049, 11.263], [0.492, 2.302, 11.652], [5.876, 3.805, 6.564], [6.664, 0.628, 17.794], [5.765, 2.873, 12.316], [7.591, 3.57, 10.566], [1.652, 3.307, 11.044], [10.291, 7.312, 8.287], [7.688, 7.738, 7.762], [4.943, 3.433, 7.875], [8.364, 9.046, 19.705], [8.811, 6.591, 8.094], [9.366, 3.856, 6.821], [3.839, 0.305, 6.52], [3.887, 8.489, 11.131], [5.399, 0.698, 6.916], [3.201, 2.794, 11.19], [0.041, 6.558, 14.534], [8.316, 6.549, 19.456], [4.964, 7.403, 13.211], [2.447, 5.186, 13.262], [9.815, 7.128, 13.206], [5.242, 8.067, 8.974], [6.267, 5.436, 13.961], [8.459, 2.668, 12.767], [3.756, 8.474, 9.545], [8.5, 3.417, 5.432], [6.584, 8.789, 8.351], [7.128, 0.982, 11.303], [10.507, 3.345, 14.148], [1.533, 9.385, 7.371], [3.312, 3.668, 7.664], [7.314, 9.8, 9.4], [2.395, 4.617, 14.827], [0.505, 9.265, 9.764], [5.182, 1.82, 8.107], [7.709, 5.847, 14.534], [6.143, 5.745, 11.2], [4.195, 3.092, 12.457], [1.046, 8.33, 8.55], [0.897, 9.748, 12.449], [8.327, 9.311, 21.849], [4.829, 0.246, 23.376], [6.078, 9.783, 15.432], [1.352, 0.141, 17.342], [1.222, 9.062, 19.837], [3.155, 7.503, 15.02], [6.859, 8.542, 17.586], [1.81, 1.562, 16.099], [10.132, 2.522, 19.186], [10.075, 5.179, 21.567], [1.323, 4.06, 21.853], [3.077, -0.077, 21.564], [3.076, 5.17, 21.558], [3.519, 9.324, 15.248], [10.077, -0.072, 21.556], [8.58, 9.513, 16.117], [10.228, 7.964, 15.956], [6.577, 6.646, 22.949], [1.325, 0.245, 23.377], [4.579, 6.408, 15.954], [3.192, 2.828, 15.566], [1.323, 2.687, 23.327], [1.424, 6.643, 19.099], [1.711, 7.3, 16.426], [4.822, 2.688, 23.331], [8.263, 5.092, 17.99], [3.075, 2.644, 21.371], [4.553, 1.277, 19.189], [6.436, 2.222, 19.292], [8.324, 5.499, 23.383], [3.083, 9.737, 18.062], [1.491, 1.427, 18.916], [1.283, 3.845, 19.7], [10.001, 3.817, 17.551], [10.076, 7.902, 21.37], [6.576, 7.9, 21.366], [6.489, 7.52, 19.235], [10.077, 6.649, 22.955], [4.826, 5.497, 23.372], [4.887, 9.118, 19.722], [10.077, 2.652, 21.369], [8.388, 1.343, 19.521], [3.077, 6.644, 22.946], [3.076, 7.896, 21.362], [10.078, 1.395, 22.951], [6.578, -0.073, 21.559], [6.577, 1.393, 22.954], [3.096, 2.798, 19.252], [9.89, 1.163, 17.459], [8.328, 0.245, 23.377], [1.326, 9.31, 21.848], [3.077, 1.393, 22.955], [10.146, 7.683, 19.292], [4.902, 3.703, 19.739], [8.326, 7.94, 23.322], [2.924, 8.054, 19.273], [4.826, 7.938, 23.32], [8.328, 2.687, 23.324], [4.826, 4.055, 21.852], [6.577, 5.175, 21.561], [8.327, 4.062, 21.854], [9.948, 0.933, 13.832], [6.469, 5.942, 17.843], [10.357, 9.084, 17.795], [1.329, 7.939, 23.321], [4.828, 9.309, 21.848], [4.42, 6.829, 18.668], [8.455, -0.182, 18.15], [1.328, 5.498, 23.378], [8.393, 3.871, 19.648], [6.571, 2.648, 21.373], [7.579, 7.309, 15.332], [1.309, 5.257, 17.416], [5.124, 3.953, 15.617], [5.019, 6.186, 17.423], [6.816, 3.334, 17.601], [4.713, 9.898, 14.541], [6.158, 0.635, 16.281], [0.773, 9.674, 15.31], [5.54, 6.016, 12.572], [8.198, 4.788, 15.672], [9.3, 2.644, 15.72], [2.36, 6.776, 13.348], [5.206, 5.329, 15.046], [3.59, 2.308, 13.716], [9.534, 8.668, 13.874], [9.773, 6.53, 17.423], [7.185, 1.896, 15.499], [4.334, -0.192, 18.831]]}, "run_times": ["melt and quench of 2 cells with the learned potential PET-MAD, 64 runs (161 atoms): 2,073 to 7,025 s each on 4 vCPUs (AMD EPYC, Intel Xeon).", "r²SCAN relaxation, 128 runs (161 atoms): 112 to 794 s each on 16 vCPUs (AMD EPYC, Intel Xeon).", "HSE06 single point, 4 runs (161 atoms): 350 to 705 s each on 16 vCPUs (AMD EPYC, Intel Xeon)."]}